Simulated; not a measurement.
{"case": "F as an interstitial at the interface of TiC(111) on 4H-SiC(000-1)", "method": "The results below are calculated by density functional theory, and not measured. Each follows the name of its functional. The learned potential PET-MAD relaxed 123 starting structures. From its lowest, the roomiest holes and displacements of the best, r²SCAN in our DFT code (PAW, 500 eV, Gaussian smearing of 0.1 eV) relaxed 20 to 0.02 eV/Å on a shifted 4×4 k-mesh, and gave the listed sites' values on 8×8. The slab has a dipole correction. Its two ends are held, at the distance that PET-MAD's relaxation or else the clean cell gave, unless r²SCAN's stress across it was over 0.3 GPa and so reset that. HSE06, also in our DFT code, ran on the whole cell at r²SCAN's structures. Its value is its difference from r²SCAN on 5×5, added to r²SCAN's. Taking that on 4×4 instead moves the energies and shifts that are given by up to 0.05 eV. For 3 of HSE06's sites our DFT code warned that a state with a gap or unpaired electrons might lie lower, which wasn't pursued. Band edges are the bulk crystal's in the same functional, placed in the cell by the potential at its atoms. For the lower density, only each region's lowest site, and any undistorted rival of a distorted one, were relaxed again by r²SCAN in a wider cell, with spin where they had it and values on 3×3. The meshes leave a change of under about 0.03 eV between the densities unresolved. A site has spin only where a moment is given. Nothing has spin–orbit coupling.", "check_against_measurements": "Too few measurements were found to check this method on compounds: r²SCAN missed 5 measured shifts of the barrier, all but one by hydrogen at an unknown density, by 0.06 eV (root mean square), against 0.14 eV for guessing no change. At contacts on Si and Ge the same method failed its checks of both segregation energies and shifts. No measurement tested a segregation or partition energy at a contact on a compound, which site is lowest, the barriers themselves, or any value in HSE06 or at the lower density.", "numerical_checks": "In 24 cases at contacts, r²SCAN single points in VASP came within 0.08 eV of our DFT code's for one segregation energy each and any shift, and a finer k-mesh moved those by up to 0.04 eV. A longer search found no lower site for that energy but for a form of Se in Si that only a dense sheet can take. A slab thinner by a fifth moved four dopants' energies at one contact by up to 0.07 eV from the semiconductor's interior and 0.13 eV from the metal's.", "limits": "This is one ordered interface at 0 K, with one dopant atom in each cell. It has no steps, dislocations, vacancies, clusters or second phases, which can dominate a real sample, and nothing tests whether so much of the dopant would dissolve.", "interface": "Calculated figures here are r²SCAN's, unless another method is named. TiC (rock salt, space group Fm-3m, with a = 4.33 Å before straining) is laid with its (111) face on 4H-SiC(000-1), and its [−1 0 1] direction along the semiconductor's [1 1 −2 0]. The semiconductor has r²SCAN's own lattice, and the contact is strained to fit it, by +0.6% both along that direction and across it. That leaves it under a mean tension of 2.2 GPa, which a relaxed film lacks. That stress lowers a dopant's energy inside the contact by about 0.07 eV for each 5 Å³ that it adds, and does the opposite for one that shrinks the crystal. This orientation was picked because it fits a small cell, and needn't be the one in which a real film grows. The 4H-SiC ends in a plane of 4 C. The next plane has 4 Ti, and the one over it 4 C. The bonds from the semiconductor to the contact, up to 1.2 times the sum of the covalent radii, are 12 C–Ti of 2.45 Å and 12 Si–Ti of 2.94 Å. The slab has 23 Å of the semiconductor under 16 Å of the contact. The contact's far face is held on the strained crystal's sites, and is bare. Hydrogen closes every bond of the semiconductor's far face. A thick or doped crystal would screen the semiconductor's polarisation, but this slab doesn't, so an electron's energy rises by 0.025 eV for each Å of depth. The learned potential PET-MAD searched over where the contact begins and how the two lie, and r²SCAN relaxed 3 of its lowest structures. The lowest of those was taken, with chemical potentials in the middle of their range. Short anneals with that potential then found no lower arrangement of the same atoms. The search may have missed a lower structure, and kept only abrupt ones, so any mixing or further reaction of the two crystals is left out. The structure wasn't compared with a measured one.", "definitions": "The segregation energy is that of the cell with F on the lowest site found at the interface, less that with it on the lowest found in one side's interior, both as an interstitial. It is negative where the dopant prefers the interface, which reaches from about 2.4 Å under the boundary to 3.9 Å over it. The boundary is the height at which 4H-SiC, below, meets TiC. The energies in sites count from that lowest site at the interface. Every cell is neutral and has one dopant, so in an interior too the dopants form a sheet. Its carriers can pass to the other side, 1 to 2 nm away, so that reference isn't a bulk crystal's at a set Fermi level. The shift is the doped cell's barrier for electrons less the clean cell's, from the electrostatic potential at the deep atoms of each side, so that it includes any band bending in the first 1 to 2 nm. The barrier for holes changes by as much the other way. A barrier lies between the Fermi level and a band edge of bulk 4H-SiC, and is negative where the Fermi level is in that band. It wasn't tried in place of Si, C or Ti, where it may lie lower.", "warnings": ["Inside 4H-SiC the dopant trades some charge with TiC, which lowers that reference by an amount that depends on its depth and density.", "Some of these results are doubtful; see the notes after them."], "dopant_density_in_1e14_per_cm2": 3.05, "segregation_energy_eV": {"from the interior of 4H-SiC": {"r2SCAN": -1.76, "HSE06": -2.1}, "from the interior of TiC": {"r2SCAN": -0.14, "HSE06": -0.73}}, "electron_barrier_shift_eV": {"r2SCAN": 0.72, "HSE06": 0.75}, "lowest_site_at_the_interface": {"relaxed_in": "r2SCAN", "place": "the interface", "sort": "as an interstitial", "height_over_the_boundary_A": -2.1, "neighbours": "3 Si at 1.86 to 1.87 Å"}, "partition_energy_eV": {"inside TiC less inside 4H-SiC": {"r2SCAN": -1.62, "HSE06": -1.36}}, "barriers_eV": {"r2SCAN": {"clean": {"for electrons": 0.42, "for holes": 2.18}, "doped": {"for electrons": 1.14, "for holes": 1.46}}, "HSE06": {"clean": {"for electrons": 0.42, "for holes": 2.72}, "doped": {"for electrons": 1.17, "for holes": 1.97}}}, "at_a_lower_density_in_r2SCAN": {"dopant_density_in_1e14_per_cm2": 0.76, "segregation_energy_eV": {"from the interior of 4H-SiC": -1.03, "from the interior of TiC": -0.19}, "electron_barrier_shift_eV": 0.18, "neighbours_at_the_interface": "3 Si at 1.86 to 1.87 Å"}, "sites": [{"relaxed_in": "r2SCAN", "place": "the interior of 4H-SiC", "sort": "as an interstitial", "height_over_the_boundary_A": -12.2, "neighbours": "3 Si at 1.87 to 1.88 Å", "counts_as_the_interface": false, "energy_eV": {"r2SCAN": 1.76, "HSE06": 2.1}, "raises_the_upper_ends_levels_against_the_lowers_by_eV": {"r2SCAN": -1.73}}, {"relaxed_in": "r2SCAN", "place": "the interface", "sort": "as an interstitial", "height_over_the_boundary_A": -2.1, "neighbours": "3 Si at 1.86 to 1.87 Å", "counts_as_the_interface": true, "energy_eV": {"r2SCAN": 0.0, "HSE06": 0.0}, "electron_barrier_shift_eV": {"r2SCAN": 0.72, "HSE06": 0.75}}, {"relaxed_in": "r2SCAN", "place": "the interface", "sort": "as an interstitial", "height_over_the_boundary_A": 0.2, "neighbours": "3 Ti at 2.01 to 2.02 Å", "largest_move_of_another_atom_A": 0.7, "counts_as_the_interface": true, "energy_eV": {"r2SCAN": 1.49}, "electron_barrier_shift_eV": {"r2SCAN": 0.96}}, {"relaxed_in": "r2SCAN", "place": "the interior of TiC", "sort": "as an interstitial", "height_over_the_boundary_A": 7.0, "neighbours": "6 Ti at 2.23 to 2.57 Å", "largest_move_of_another_atom_A": 2.3, "counts_as_the_interface": false, "energy_eV": {"r2SCAN": 0.14, "HSE06": 0.73}}], "change_in_an_electrons_potential_energy": {"about": "In r²SCAN, with the dopant on that lowest site: the median over the other atoms in slices of 4 Å, against the deep atoms of 4H-SiC.", "height_over_the_boundary_A": [-24, -22, -18, -15, -10, -5, -2, 2, 6, 10, 14, 17], "eV": [0.0, 0.0, 0.0, 0.0, 0.0, -0.02, -0.14, -0.74, -0.75, -0.72, -0.71, -0.71]}, "structures": {"about": "Cartesian positions in Å, both relaxed in r²SCAN. The doped one has the lowest site at the interface, and began from PET-MAD's relaxed structure. Atoms count from 1.", "cell": [[6.1552, 0.0, 0.0], [3.0776, 5.3306, 0.0], [0.0, 0.0, 55.5442]], "boundary_z": 32.15, "held_atoms": [6, 7, 14, 15, 22, 23, 30, 31, 33, 34, 35, 36, 118, 119, 125, 126, 132, 133, 139, 140], "clean": ["Si 9.221 5.322 15.537", "C 9.221 5.321 13.645", "Si 4.604 0.879 13.018", "C 4.604 0.879 11.133", "Si 3.065 1.767 10.498", "C 3.064 1.767 8.605", "Si 4.603 0.878 7.989", "C 4.605 0.880 16.171", "Si 7.683 2.657 15.537", "C 7.682 2.656 13.645", "Si 6.143 3.545 13.018", "C 6.142 3.544 11.133", "Si 4.604 4.432 10.498", "C 4.603 4.432 8.604", "Si 6.142 3.543 7.989", "C 6.144 3.545 16.171", "Si 6.144 5.322 15.537", "C 6.143 5.321 13.645", "Si 1.527 0.879 13.018", "C 1.526 0.879 11.133", "Si 6.142 1.767 10.498", "C 6.142 1.767 8.605", "Si 1.525 0.878 7.989", "C 1.528 0.880 16.171", "Si 4.605 2.657 15.537", "C 4.604 2.656 13.645", "Si 3.065 3.545 13.018", "C 3.065 3.544 11.133", "Si 7.681 4.432 10.498", "C 7.681 4.432 8.604", "Si 3.064 3.543 7.989", "C 3.066 3.545 16.171", "H 4.603 0.879 6.500", "H 6.142 3.544 6.500", "H 1.525 0.878 6.500", "H 3.064 3.544 6.500", "C 3.067 1.769 18.684", "Si 4.606 0.880 18.057", "C 4.606 4.434 18.684", "Si 6.145 3.545 18.056", "C 6.145 1.769 18.684", "Si 1.528 0.880 18.056", "C 7.683 4.434 18.684", "Si 3.067 3.545 18.057", "Si 9.224 5.324 25.614", "C 9.223 5.323 23.723", "Si 4.607 0.881 23.095", "C 4.606 0.881 21.210", "Si 3.068 1.769 20.576", "C 4.610 0.883 31.307", "Si 3.072 1.772 30.651", "C 3.070 1.770 28.759", "Si 4.608 0.882 28.135", "C 4.608 0.882 26.249", "Ti 7.701 2.667 32.985", "C 3.080 1.777 34.070", "Ti 6.160 3.555 35.390", "C 7.698 2.666 36.597", "Ti 4.620 4.443 37.843", "Si 7.685 2.658 25.614", "C 7.685 2.658 23.723", "Si 6.146 3.546 23.095", "C 6.145 3.546 21.210", "Si 4.606 4.434 20.576", "C 6.149 3.548 31.307", "Si 4.611 4.437 30.651", "C 4.608 4.436 28.759", "Si 6.147 3.547 28.135", "C 6.147 3.547 26.249", "Ti 9.239 5.333 32.985", "C 4.619 4.442 34.070", "Ti 4.621 0.890 35.390", "C 9.237 5.331 36.598", "Ti 3.081 1.778 37.843", "Si 6.146 5.324 25.614", "C 6.146 5.323 23.723", "Si 1.529 0.881 23.095", "C 1.529 0.881 21.210", "Si 6.145 1.769 20.576", "C 1.532 0.883 31.308", "Si 6.150 1.772 30.651", "C 6.147 1.770 28.759", "Si 1.531 0.882 28.135", "C 1.530 0.882 26.249", "Ti 4.623 2.668 32.985", "C 6.158 1.777 34.070", "Ti 3.082 3.555 35.390", "C 4.620 2.666 36.597", "Ti 7.697 4.443 37.843", "Si 4.608 2.658 25.614", "C 4.607 2.658 23.723", "Si 3.068 3.546 23.095", "C 3.068 3.546 21.210", "Si 7.684 4.434 20.576", "C 3.071 3.548 31.308", "Si 7.689 4.437 30.651", "C 7.686 4.436 28.759", "Si 3.070 3.547 28.135", "C 3.069 3.547 26.249", "Ti 6.162 5.333 32.985", "C 7.697 4.442 34.070", "Ti 1.543 0.890 35.390", "C 6.159 5.331 36.597", "Ti 6.159 1.778 37.843", "C 1.540 0.888 39.093", "Ti 4.616 2.664 40.321", "C 3.079 3.554 39.093", "Ti 6.155 5.329 40.321", "C 4.618 0.888 39.093", "Ti 7.694 2.664 40.321", "C 6.157 3.554 39.093", "Ti 9.232 5.329 40.321", "C 6.152 1.774 41.585", "Ti 3.070 3.548 42.807", "C 4.608 2.660 44.081", "Ti 7.678 4.432 45.299", "C 3.065 3.546 46.578", "Ti 6.136 5.319 47.799", "C 7.675 4.431 49.044", "C 7.691 4.440 41.585", "Ti 1.531 0.883 42.807", "C 6.147 5.325 44.081", "Ti 6.139 1.767 45.299", "C 1.526 0.881 46.578", "Ti 4.597 2.654 47.799", "C 6.136 1.766 49.044", "C 3.075 1.774 41.585", "Ti 6.147 3.548 42.807", "C 7.685 2.660 44.081", "Ti 4.600 4.432 45.299", "C 6.142 3.546 46.578", "Ti 9.214 5.319 47.799", "C 4.597 4.431 49.044", "C 4.614 4.440 41.585", "Ti 4.608 0.883 42.807", "C 9.224 5.325 44.081", "Ti 3.061 1.767 45.299", "C 4.604 0.881 46.577", "Ti 7.675 2.654 47.799", "C 3.059 1.766 49.044"], "doped": ["Si 9.225 5.322 15.485", "C 9.223 5.322 13.594", "Si 4.606 0.879 12.967", "C 4.605 0.879 11.082", "Si 3.066 1.767 10.447", "C 3.064 1.767 8.554", "Si 4.603 0.878 7.939", "C 4.609 0.880 16.120", "Si 7.686 2.657 15.485", "C 7.684 2.656 13.594", "Si 6.145 3.545 12.967", "C 6.144 3.544 11.082", "Si 4.605 4.433 10.447", "C 4.603 4.432 8.554", "Si 6.142 3.544 7.939", "C 6.147 3.545 16.120", "Si 6.147 5.322 15.485", "C 6.145 5.322 13.594", "Si 1.529 0.879 12.967", "C 1.527 0.879 11.082", "Si 6.144 1.767 10.447", "C 6.142 1.767 8.554", "Si 1.525 0.878 7.939", "C 1.531 0.880 16.120", "Si 4.608 2.657 15.485", "C 4.607 2.656 13.594", "Si 3.068 3.545 12.967", "C 3.066 3.544 11.082", "Si 7.682 4.433 10.447", "C 7.681 4.432 8.554", "Si 3.064 3.543 7.939", "C 3.070 3.545 16.119", "H 4.603 0.879 6.450", "H 6.142 3.544 6.450", "H 1.525 0.879 6.450", "H 3.064 3.544 6.450", "C 3.072 1.770 18.632", "Si 4.610 0.881 18.005", "C 4.610 4.435 18.632", "Si 6.149 3.546 18.005", "C 6.149 1.769 18.633", "Si 1.532 0.881 18.005", "C 7.688 4.435 18.632", "Si 3.071 3.546 18.004", "Si 9.232 5.328 25.556", "C 9.230 5.328 23.667", "Si 4.613 0.882 23.042", "C 4.611 0.881 21.157", "Si 3.073 1.770 20.523", "C 4.673 0.918 31.428", "Si 3.082 1.763 30.635", "C 3.078 1.832 28.696", "Si 4.622 0.888 28.099", "C 4.620 0.886 26.207", "Ti 7.698 2.665 32.970", "C 3.088 1.779 34.076", "Ti 6.168 3.559 35.400", "C 7.705 2.669 36.603", "Ti 4.626 4.446 37.852", "Si 7.691 2.660 25.556", "C 7.689 2.658 23.667", "Si 6.152 3.548 23.042", "C 6.151 3.548 21.157", "Si 4.612 4.435 20.523", "C 6.159 3.490 31.429", "Si 4.632 4.447 30.635", "C 4.567 4.410 28.697", "Si 6.156 3.545 28.099", "C 6.154 3.544 26.207", "Ti 9.248 5.349 32.971", "C 4.628 4.446 34.076", "Ti 4.629 0.893 35.401", "C 9.243 5.333 36.602", "Ti 3.088 1.781 37.852", "Si 6.154 5.326 25.576", "C 6.152 5.325 23.679", "Si 1.536 0.882 23.042", "C 1.535 0.881 21.157", "Si 6.151 1.770 20.524", "C 1.489 0.918 31.429", "Si 6.159 1.775 30.679", "C 6.156 1.773 28.766", "Si 1.535 0.888 28.099", "C 1.533 0.886 26.207", "Ti 4.643 2.664 32.971", "C 6.166 1.780 34.093", "Ti 3.090 3.558 35.393", "C 4.626 2.669 36.602", "Ti 7.705 4.446 37.852", "Si 4.617 2.660 25.556", "C 4.616 2.658 23.667", "Si 3.075 3.548 23.044", "C 3.073 3.547 21.158", "Si 7.690 4.435 20.523", "C 3.082 3.552 31.347", "Si 7.687 4.447 30.635", "C 7.746 4.409 28.696", "Si 3.078 3.550 28.029", "C 3.077 3.549 26.158", "Ti 6.171 5.337 32.981", "C 7.704 4.446 34.076", "Ti 1.552 0.893 35.400", "C 6.166 5.334 36.603", "Ti 6.165 1.781 37.853", "C 1.545 0.891 39.097", "Ti 4.620 2.666 40.326", "C 3.084 3.556 39.097", "Ti 6.159 5.331 40.326", "C 4.623 0.890 39.098", "Ti 7.698 2.666 40.327", "C 6.162 3.556 39.097", "Ti 9.237 5.331 40.326", "C 6.155 1.776 41.589", "Ti 3.072 3.549 42.810", "C 4.610 2.661 44.084", "Ti 7.679 4.433 45.300", "C 3.065 3.546 46.579", "Ti 6.136 5.320 47.799", "C 7.675 4.431 49.044", "C 7.694 4.441 41.590", "Ti 1.533 0.884 42.810", "C 6.148 5.326 44.083", "Ti 6.140 1.768 45.300", "C 1.527 0.881 46.579", "Ti 4.597 2.654 47.799", "C 6.136 1.766 49.044", "C 3.078 1.776 41.590", "Ti 6.149 3.549 42.810", "C 7.687 2.661 44.084", "Ti 4.601 4.433 45.300", "C 6.143 3.546 46.579", "Ti 9.214 5.320 47.799", "C 4.597 4.431 49.044", "C 4.617 4.441 41.590", "Ti 4.611 0.884 42.810", "C 9.226 5.326 44.084", "Ti 3.062 1.768 45.300", "C 4.604 0.881 46.579", "Ti 7.675 2.654 47.799", "C 3.059 1.766 49.044", "F 3.080 -0.003 30.025"]}, "notes_on_the_results": {"warnings": ["The clean cell has a built-in field, so its band edges are followed to the boundary, and in r²SCAN its barriers change by 0.02 eV for each Å by which that is placed differently.", "The cell is so narrow that on a main site, in r²SCAN, F presses one of its neighbours to 1.29 Å from one of its copy's, against 3.08 Å in the clean cell. So the results may be far from a lone dopant's.", "In r²SCAN the segregation energy from 4H-SiC changes by +0.73 eV at the lower density, so the main value isn't a lone dopant's."]}, "run_times": ["r²SCAN relaxation in our DFT code, 39 runs (140 to 141 atoms): 101 to 1,304 s each on 16 vCPUs (AMD EPYC, Intel Xeon).", "search of the dopant's sites with the learned potential PET-MAD (140 atoms): 346 s on 16 vCPUs (AMD EPYC).", "r²SCAN relaxation in our DFT code (141 atoms): 6,004 s on 16 vCPUs (AMD EPYC).", "r²SCAN single point in our DFT code, 13 runs (140 to 141 atoms): 84 to 468 s each on 16 vCPUs (AMD EPYC).", "r²SCAN single point in our DFT code (141 atoms): 2,205 s on 16 vCPUs (AMD EPYC).", "HSE06 single point in our DFT code, 7 runs (140 to 141 atoms): 231 to 610 s each on 32 vCPUs (AMD EPYC).", "run in our DFT code that needed a larger machine (141 atoms): 587 s on 32 vCPUs (AMD EPYC).", "HSE06 single point in our DFT code (141 atoms): 661 s on 60 vCPUs (Intel Xeon).", "r²SCAN relaxation in our DFT code, 4 runs (560 to 561 atoms): 181 to 1,255 s each on 32 vCPUs (AMD EPYC).", "r²SCAN single point in our DFT code, 4 runs (560 to 561 atoms): 313 to 813 s each on 32 vCPUs (AMD EPYC).", "r²SCAN band edges of a bulk crystal in our DFT code, 2 runs (8 atoms): 7 s each on 16 vCPUs (AMD EPYC).", "HSE06 band edges of a bulk crystal in our DFT code (8 atoms): 13 s on 16 vCPUs (AMD EPYC)."]}